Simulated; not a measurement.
{"formula": "Ca2AgAuP2", "space_group": "P-6m2", "property": "band gap", "method": {"name": "HSE06, without phonons or spin–orbit coupling, but for the values that name the coupling", "program": "dft", "known_error": "In our tests HSE06 closed several narrow gaps, of up to 0.3 eV, and an optical one of 0.75 eV. A zero can also be false where the real crystal has a lower symmetry."}, "structure": {"cell": {"a": 4.29, "c": 7.837}, "sites": [["Ca", "2g", 0, 0, 0.2501], ["Ag", "1c", "1/3", "2/3", 0], ["Au", "1f", "2/3", "1/3", 0.5], ["P", "1d", "1/3", "2/3", 0.5], ["P", "1e", "2/3", "1/3", 0]], "relaxed_in": "r²SCAN", "starting_structure": "a calculated one from the Open Quantum Materials Database"}, "values": {"band_gap_eV": 0.0, "band_gap_with_spin_orbit_eV": 0.0}, "ground_state": {"method": "r²SCAN", "program": "dft", "energy_above_hull_meV_per_atom": 14, "band_gap_eV": 0.0, "band_gap_with_spin_orbit_eV": 0.0, "magnetic_order": "none"}, "notes_on_the_results": {"notes": ["The valence and conduction bands overlap, by at least 0.04 eV.", "When HSE06 is made self-consistent with spin–orbit coupling, any gap is still under 0.05 eV."]}, "run_times": {"this_property": ["HSE06 single point with band energies (6 atoms, 196 k-points, bands at 4 k-points): 22 s on 16 vCPUs (AMD EPYC).", "HSE06+SOC single point with band energies (6 atoms, 196 k-points, bands at 2 k-points): 3.4 min on 16 vCPUs (AMD EPYC).", "Together these used 59 vCPU-minutes."]}}